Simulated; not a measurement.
{"formula": "Mg5PdSn", "space_group": "P4/mmm", "property": "plasma frequency and Fermi velocity", "method": {"name": "r²SCAN", "program": "The DFT code and BoltzTraP2 26.3.1", "known_error": "In our tests on 28 metals, its plasma frequencies missed the measured ones by 13% in the median and were mostly too high, most of all in the magnets Fe and FeSn, at 1.7 and 2.6 times the measured."}, "notes": ["BoltzTraP2 interpolated the bands from 144 irreducible k-points. The sums over the Fermi surface are at 300 K, without spin–orbit coupling. The plasma frequency is Drude's, unscreened. All electrons are taken to have one mean free path λ, which isn't calculated. Correlations that make electrons heavier are left out."], "structure": {"cell": {"a": 4.576, "c": 7.156}, "sites": [["Mg", "1a", 0, 0, 0], ["Mg", "4i", 0, 0.5, 0.2502], ["Pd", "1c", 0.5, 0.5, 0], ["Sn", "1b", 0, 0, 0.5]], "relaxed_in": "r²SCAN", "starting_structure": "a calculated one from the Alexandria database"}, "values": {"plasma_frequency_eV": 5.24, "rms_fermi_velocity_1e5_m_per_s": 8.67, "resistivity_times_mean_free_path_1e-16_ohm_m2": 16.5, "lowest_plasma_frequency_eV": 5.11, "highest_plasma_frequency_eV": 5.48, "resistivity_times_mean_free_path_along_best_axis_1e-16_ohm_m2": 15.4, "resistivity_times_mean_free_path_along_worst_axis_1e-16_ohm_m2": 17.1}, "ground_state": {"method": "r²SCAN", "program": "dft", "energy_above_hull_meV_per_atom": 99, "magnetic_order": "none"}, "notes_on_the_results": {"notes": ["The plasma frequency is 5.11 eV in the ab plane and 5.48 along c, with a root mean square of 5.24. On their own k-mesh, these sums have 0.30 states per eV and atom at the Fermi level.", "The resistivity times λ is 17.1 × 10⁻¹⁶ Ω m² in the ab plane and 15.4 along c, with a harmonic mean of 16.5."]}, "run_times": {"this_property": ["r²SCAN single point with band energies, 2 runs (7 atoms, 294 k-points): 6 s (bands at 60 k-points) and 7 s (bands at 144 k-points) on 4 vCPUs (AMD EPYC).", "r²SCAN single point with band energies (7 atoms, 294 k-points, bands at 320 k-points): 10 s on 16 vCPUs (AMD EPYC).", "BoltzTraP2, band interpolation and Boltzmann transport, 2 runs (7 atoms, 4 bands): 9 s (144 irreducible k-points) and 10 s (60 irreducible k-points) on 4 vCPUs (Intel Xeon).", "Together these used 4.8 vCPU-minutes."]}}